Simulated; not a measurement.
{"formula": "CoNb2O6", "space_group": "Pbcn", "property": "relaxed structure and ground state", "method": {"name": "r²SCAN", "program": "dft", "in_general": "The crystal is relaxed with density functional theory in a plane-wave PAW code, using r²SCAN, a meta-GGA functional, with spin. DFT starts from a learned potential's guess (PET-MAD or PET-OMat) where that lies near the starting structure, and from the starting structure too where the guess goes far. A few collinear magnetic orders are tried wherever a moment survives, and the relaxation keeps the starting symmetry unless such an order lowers it. All this is at 0 K, for perfectly ordered crystals, without zero-point energy, spin–orbit coupling, a Hubbard U or long-range dispersion forces."}, "caution": "Some of these results are doubtful; see the notes after them.", "structure": {"cell": {"a": 14.108, "b": 5.724, "c": 5.032}, "sites": [["Co", "4c", 0, 0.1561, 0.25], ["Nb", "8d", 0.1594, 0.3183, 0.7455], ["O", "8d", 0.0782, 0.1184, 0.9085], ["O", "8d", 0.0949, 0.3932, 0.4211], ["O", "8d", 0.2445, 0.3766, 0.0747]], "relaxed_in": "r²SCAN", "starting_structure": "a measured one from the Crystallography Open Database", "before_relaxation": {"space_group": "Pbcn", "cell": {"a": 14.148, "b": 5.712, "c": 5.045}, "sites": [["Co", "4c", 0, 0.1818, 0.25], ["Nb", "8d", 0.1616, 0.3242, 0.7445], ["O", "8d", 0.0753, 0.1153, 0.8884], ["O", "8d", 0.0952, 0.3966, 0.4329], ["O", "8d", 0.2477, 0.3762, 0.0693]]}}, "values": {"volume_Å3_per_atom": 11.29, "density_g_per_cm3": 5.57, "formation_energy_eV_per_atom": -2.544, "cohesive_energy_eV_per_atom": 6.39, "band_gap_eV": 1.45, "least_direct_gap_eV": 1.47, "magnetic_order": "ferromagnetic", "net_spin_moment_μB_per_formula_unit": 3.0, "largest_atomic_spin_moment_μB": 2.55}, "measured": ["Measured at an unlisted temperature: a = 14.148 Å, b = 5.712 Å and c = 5.045 Å (Weitzel, Zeitschrift für Kristallographie 144, 238, 1976; COD 8103680). The relaxed volume is 0.3% smaller. In the measured cell, the relaxed fractional coordinates put every atom within 0.15 Å of its measured place."], "notes_on_the_results": {"notes": ["Relaxed CoNb₂O₆: space group Pbcn, 36 atoms in the primitive cell, 11.29 Å³ per atom, 5.57 g/cm³", "Neighbours: Co has 6 O (2 at 2.05, 2 at 2.08 and 2 at 2.09 Å) [CoO₆ octahedron, angles 82 to 99°]. Nb has 6 O at 1.81 to 2.29 Å [NbO₆ octahedron, uneven bonds, angles 76 to 106°]. O1 has 1 Nb at 1.81 Å and 2 Co at 2.05 and 2.08 Å. O2 has 2 Nb at 1.92 and 2.08 Å and 1 Co at 2.09 Å. O3 has 3 Nb (1 at 1.96, 1 at 2.07 and 1 at 2.29 Å). The shortest Co–Co distance is 3.09 Å, Nb–Nb 3.26 Å and Co–Nb 3.48 Å.", "Formation energy: −2.544 eV per atom, from ferromagnetic fcc Co (space group Fm-3m, lower in r²SCAN than its usual form), bcc Nb (space group Im-3m) and O₂ molecules.", "Magnetism: undecided, since the lowest states are too close to rank with confidence. One has opposed spins and no net moment, and the results here are for another, which is ferromagnetic, with a net moment of 3.00 μB per formula unit (μ₀M = 0.344 T). The moments within atomic spheres, whose radii are about 0.4 of each atom's shortest bond and so grow with it, are Co 2.55, O1 0.06 μB.", "No state is clearly lower than this one, of those found from 12 collinear starts. On the structure relaxed from parallel spins, rougher runs with fewer k-points give the states these energies in meV per Co, by the share of Co–Co pairs that are opposed: none at 3.09 Å, all at 4.67 Å, all at 5.72 Å and half at 7.57 Å, −0.6; none at 3.09 Å, none at 4.67 Å, none at 5.72 Å and half at 7.57 Å, 0.0; none at 3.09 Å, none at 4.67 Å, none at 5.72 Å and all at 7.57 Å, 0.0; parallel, 0; all at 3.09 Å, all at 4.67 Å, none at 5.72 Å and none at 7.57 Å, +4.6. With the full k-points, and relaxed only where that promised a gain, the best other state lies 0.6 meV per Co lower. That is within these runs' error, and here parallel spins are shown. The gap depends on the order: in r²SCAN and on the same k-points, the other state, with opposed spins and no net moment, has a gap that is 0.08 eV wider. The list leaves out further states, from +0.9 up.", "Band gap (r²SCAN): 1.45 eV, indirect, from Γ to a point near k = (0, 0.3, 0). Both edges belong to the minority spin. The least direct gap within one spin is 1.47 eV, at Γ. Here k is in the reciprocal axes of the conventional cell."]}, "run_times": {"this_calculation": ["The learned potential PET-OMat, first guess at the structure, which DFT may not use (36 atoms): 11 s on 4 vCPUs (Intel Xeon).", "r²SCAN single point, 8 runs (36 atoms): from 10 s (18 k-points, light settings) to 44 s (24 k-points, spin-polarised) on 4 vCPUs (AMD EPYC), summing to 3.5 min.", "r²SCAN single point, 12 runs (spin-polarised): from 8 s (36 atoms, 18 k-points, light settings) to 78 s (72 atoms, 48 k-points) on 16 vCPUs, summing to 7.4 min.", "r²SCAN relaxation (36 atoms, 24 k-points, spin-polarised, 6 steps): 25 s on 16 vCPUs (Intel Xeon).", "r²SCAN single point with band energies, 2 runs (36 atoms, 96 k-points, spin-polarised): 33 s (bands at 11 k-points) and 43 s (bands at 49 k-points) on 16 vCPUs (AMD EPYC).", "Together these used 2.7 vCPU-hours."]}}